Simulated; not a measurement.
{"formula": "Pd2ZnAl6", "space_group": "C2/m", "property": "orbital make-up of the electronic states", "method": {"name": "r²SCAN, with Löwdin's projections of the states", "program": "our DFT code", "known_error": "In our tests on 61 crystals, our DFT code and VASP agreed within 0.05 eV on a centre and 1 point on a share nine times in ten, but another choice of orbitals often changes a share by 10 to 60% of itself, and typically moves a centre by 0.1 eV, or by 0.3 for an early metal's d and 0.7 for a metal's p."}, "notes": ["Our DFT code projects the states on free atoms' orbitals, made orthogonal by Löwdin's method, and our own script averages over energy, so counts and shares are approximate.", "A shell's centre is the mean energy of the middle 80% of its filled states, over all its element's atoms, and its marks are the means around their 10% and 90% points. Its count includes its share of the bonds, so a formally empty shell has one too.", "In our tests against measurement (in arXiv:1505.05245 and arXiv:2007.11150), r²SCAN put the d states of Zn and Cd 1.6 to 3.2 eV too high.", "Energies are from the Fermi level, and states are counted down to −12 eV, or −17 for Zn 3d and Al 3p. A shell may have gaps between its marks, so its centre is a mean and needn't be a level. Weight in a distant band can pull a mark far out, and the centre too.", "Densities of states are of both spins, and are converged to about 5%, except beside narrow peaks and in dips. Those at the Fermi level are averaged over about 0.1 eV, so beside a steep edge they take in its tail.", "The rest of the states lies in shells that aren't named, such as most elements' outer s, or in no orbital, as between the atoms. Most metals' empty p shells aren't projected on, so their neighbours' counts and shares take in part of that weight."], "structure": {"cell": {"a": 4.763, "b": 8.252, "c": 6.887, "beta": 92.88}, "sites": [["Pd", "4i", 0.3298, 0, 0.6715], ["Zn", "2a", 0, 0, 0], ["Al", "4g", 0, 0.3341, 0], ["Al", "8j", 0.1756, 0.1633, 0.3354]], "relaxed_in": "r²SCAN", "starting_structure": "a calculated one from the Alexandria database"}, "values": {"filled_shells": {"Pd 4d": {"electrons_per_atom": 9.3, "centre_eV": -4.29, "lower_mark_eV": -5.9, "upper_mark_eV": -2.5}, "Zn 3d": {"electrons_per_atom": 9.9, "centre_eV": -8.06, "lower_mark_eV": -8.3, "upper_mark_eV": -7.5}, "Al 3p": {"electrons_per_atom": 2.3, "centre_eV": -4.56, "lower_mark_eV": -8.8, "upper_mark_eV": -1.1}}, "states_at_the_fermi_level_per_eV_per_atom": 0.26, "mean_states_per_eV_per_atom_in_ranges_from_the_fermi_level": {"−1.5 to 0 eV": 0.3, "−0.3 to 0 eV": 0.3, "0 to 0.3 eV": 0.27, "0 to 1.5 eV": 0.33}, "shares_at_the_fermi_level_percent": {"Al 3p": 50, "Pd 4d": 15, "Zn 3d": 1, "the rest": 34}, "states_at_the_fermi_level_per_eV_per_atom_of_its_element": {"Pd 4d": 0.18, "Zn 3d": 0.015, "Al 3p": 0.2}}, "ground_state": {"method": "r²SCAN", "program": "our DFT code", "energy_above_hull_meV_per_atom": 100, "magnetic_order": "none"}, "notes_on_the_results": {"notes": ["Within 1.5 eV of the Fermi level the density of states, per eV and atom and averaged over about 0.1 eV, is highest (0.39) at the upper end of that range. Within 1.5 eV of the Fermi level it is lowest (0.24) at +0.10 eV.", "The remaining notes are on the crystal's structure and ground state.", "The crystal's relaxation began in space group P-1 with 9 atoms in the primitive cell, and ended within 0.03 Å of the higher symmetry of space group C2/m."]}, "run_times": {"this_property": ["Our DFT code, r²SCAN single point with density of states (9 atoms, 405 k-points, 2,560-point k-mesh for the density of states): 53 s on 16 vCPUs (Intel Xeon)."]}}